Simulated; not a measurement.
{"formula": "BaGe(PO4)2", "space_group": "C2/m", "property": "point defect", "of": {"defect": "Sb on Ge's site"}, "method": {"name": "HSE06 supercell at one k-point, with the atoms held where r²SCAN left them after a search in PBEsol, and corrected for its size", "program": "VASP 6.6.1, with our DFT code for the band gap and the permittivities, and pydefect 0.10.1 for the correction", "known_error": "Twenty donors' levels were 0.13 eV from measured ones on average, but the eight deeper than 0.1 eV were 0.3 off and the worst 1.2."}, "notes": ["Charges from +1 to −1 were calculated, in a supercell of 96 atoms whose images lie 10.6 Å apart. There, at one mean-value k-point, away from Γ, VASP relaxed twelve defect structures with PBEsol, and then, with r²SCAN, the best at each charge that the defect held. A relaxation stops, often at its first step in the second functional, once it is predicted to gain under 4 meV more in the first or 8 meV in the second, and that gain is counted. One that runs out of steps may have up to 50 meV left. The size correction (after Kumagai and Oba) uses a static permittivity of 7.1 to 10.5 by axis.", "Only the nearest neighbours are listed, so longer bonds may be left out.", "The remaining notes are on the crystal's structure and ground state.", "The gap in r²SCAN is typically 20 to 30% too narrow, by our tests."], "caution": "Some of these results are doubtful; see the notes after them.", "values": {"host_band_gap_eV": 6.54, "stable_charges": [1, -1], "transition_levels": [{"charges": "+1/-1", "above_valence_band_eV": 3.84, "below_conduction_band_eV": 2.7}]}, "structure": {"cell": {"a": 7.978, "b": 5.091, "c": 7.735, "beta": 95.07}, "sites": [["Ba", "2a", 0, 0, 0], ["Ge", "2c", 0, 0, 0.5], ["P", "4i", 0.3694, 0, 0.696], ["O", "4i", 0.2291, 0, 0.5493], ["O", "4i", 0.3174, 0, 0.8794], ["O", "8j", 0.0189, 0.253, 0.3244]], "relaxed_in": "r²SCAN", "starting_structure": "a measured one from the Crystallography Open Database"}, "ground_state": {"method": "r²SCAN", "program": "our DFT code", "energy_above_hull_meV_per_atom": 0, "magnetic_order": "none"}, "notes_on_the_results": {"notes": ["VASP then ran HSE06 on three of the defect's structures and on the perfect cell, with the atoms held. Those are the states that were stable in r²SCAN or might become so, and the hybrid hasn't tested any other charge. The valence-band top is the perfect cell's highest level, moved by r²SCAN's step from its k-point to the true top, and the gap of 6.5 eV is HSE06's by our DFT code.", "As the Fermi level rises through the gap, the defect's charge goes from +1 to −1. (+1/−1) lies 3.84 eV above the valence-band top and 2.70 eV below the conduction-band bottom. It takes more than one electron at once (negative U), and there the charge 0 lies 0.41 eV higher.", "Counting from the valence-band top, the study from r²SCAN's energies, in the same gap, has (+1/−1) at 3.85 eV.", "At a charge of +1, it has 6 O at 1.93 to 1.96 Å, where Ge had 6 O at 1.83 to 1.89 Å. At a charge of −1, it has 5 O at 2.09 to 2.35 Å, where Ge had 6 O at 1.83 to 1.89 Å (of which 1 O is now 2.55 Å away), and lies 0.3 Å off the site, and 2 O atoms have moved 1.0 Å away from the defect's site.", "HSE06 often makes so wide a gap too narrow, by a few tenths of an eV or, in the widest, by over 2 eV, so levels may lie further from one edge or both than is given, and one just inside the true gap may be missed."]}, "run_times": {"this_property": ["Our DFT code, r²SCAN single point (12 atoms, 64 k-points): 8 s on 4 vCPUs (AMD EPYC).", "Our DFT code, HSE06 single point with band energies (12 atoms, 36 k-points, bands at 2 k-points): 40 s on 16 vCPUs (AMD EPYC).", "Our DFT code, r²SCAN single point with band energies (12 atoms, 147 k-points, bands at 4 k-points): 11 s on 4 vCPUs (AMD EPYC).", "Our DFT code, r²SCAN DFPT Γ-point phonons, permittivity and Born charges with their ground state (12 atoms, 64 k-points, further k-points of its own for the field's response): 19 s on 16 vCPUs (AMD EPYC).", "pydefect, finite-size charge corrections, 13 runs: 2 to 5 s each on 4 vCPUs, summing to 41 s.", "Its runs, timed or not, include those on the perfect crystal, and the semilocal search for the defect's structures."]}}